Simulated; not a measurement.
{"material": "NiGe on GaP(001)", "family": "semiconductors under one contact", "design": {"semiconductor": "GaP", "face": "(001)", "contact": "NiGe"}, "name": "NiGe on GaP(001)", "semiconductor": "GaP", "semiconductor_face": "(001)", "contact": "NiGe", "contact_structure": "MnP type", "contact_space_group": "Pnma", "spin": "none, so any magnetic order is left out", "terminating_element": null, "segregated_element": null, "method": "Periodic cells of alternating semiconductor and contact, each with two interfaces and its own orientation of the contact, which takes the strain. The learned potential PET-MAD chose each cell's endings and arrangement. Our DFT code then relaxed all but the semiconductor's middle in r²SCAN (PAW, 480 eV). A barrier joins r²SCAN's Fermi level to the bulk's HSE06 band edges through the electrostatic potential in that middle, with spin–orbit coupling in the valence edge. It and the interface energy are means of the cell's two interfaces. The interface energy is against the bulk semiconductor and the strained contact, whose strain energy is the learned potential's, at the chemical potentials given, which are in the middle of any range that is left free, and against the pure element for any added atoms. That with no reservoir has each cell at the potentials that favour it least, of those that the two crystals allow. A relaxation has settled once its forces are under 0.12 eV/Å and the next step promises under 0.03 eV, or once they are under 0.35 eV/Å and two steps have gained under 0.03 eV.", "check_against_measurements": {"summary": "The calculated electron barriers were compared with 84 published values, for cleanly laid metals and a few silicides on 16 semiconductors, and their difference between two semiconductors under one contact was 0.42 eV off (root mean square), or 0.38 eV without two partly finished cases. Diamond, SiC, GaN and ZnO were then set aside, as their barriers had been 0.6 to 1.2 eV off in separate checks of changing the contact, and on the other eleven it was 0.30 eV off, against 0.58 eV for predicting none, with barriers that were 0.16 eV too low on average, and nearly 0.4 eV on ZnS, ZnTe and CdTe. The difference between two contacts on one III–V crystal was worse than predicting none, and so was that between two nitrides or other such compounds on Si or Ge. On Ge, counting a later comparison, six of the seven contacts that were calculated under 0.35 eV measure 0.49 to 0.60. The ordered alloys, InAs, GaSb, AlSb, AlP, BP, BAs, BeTe, CdSe, the polar faces of CdS, compound contacts on any of these but Si and Ge, hole barriers, interface energies and the effect of changing the face are unchecked.", "properties": {"electron barrier": {"bar": "missed, with an error in a change of 0.42 eV, against a bar of 0.40 and 1.50 for predicting no change, once two partly finished cases are counted", "least_change_taken_as_resolved": "0.45 eV"}}, "failed": {"a barrier's change between two contacts on one III–V crystal": "an error in a change of 0.22 eV, against a bar of 0.40 and 0.17 for predicting no change", "a barrier's change between two nitrides or other such compounds on Si or Ge": "an error in a change of 0.36 eV, against a bar of 0.40 and 0.26 for predicting no change"}}, "notes": ["every interface is clean and at 0 K; the search lets the outer 3 to 4 Å of each crystal mix, which for a reactive metal can take up most or all of the contact, as that may be only 11 Å thick", "the search is short and can miss the lowest arrangement, and the barriers have no image lowering or band bending", "the k-mesh is shifted to leave out the zone's centre, so states at a band's very edge aren't sampled; a negative barrier means that the Fermi level lies in the band, and its size is rough", "VASP supplied the band edges' small steps from the k-mesh to the true extrema, and the spin–orbit shift"], "caution": "Some of these results are doubtful; see the notes after them.", "electron_barrier_eV": 1.3, "hole_barrier_eV": 0.93, "hse06_band_gap_eV": 2.23, "interface_energy_J_per_m2": 1.1, "interface_energy_with_no_reservoir_J_per_m2": 1.56, "values_are": "means over the cells", "cells_without_a_result": 0, "barrier_standard_error_eV": 0.07, "barrier_standard_error_is": "from the 0.14 eV by which such a contact's cells usually scatter", "chemical_potentials_against_the_elements_eV": {"Ga": -0.53, "P": -0.53, "Ni": -0.26, "Ge": -0.26}, "cells": [{"contact_face": "(001)", "contact_strains_percent": [2.6, -5.2], "area_angstrom2": 89.1, "formula": "Ga48Ge50Ni61P54", "electron_barrier_eV": 1.25, "hole_barrier_eV": 0.98, "interface_energy_J_per_m2": 1.11, "k_mesh": [6, 2, 1], "largest_force_eV_per_angstrom": 0.059, "relaxation_settled": true, "thickest_mixed_layer_angstrom": 0.0, "contact_atoms": 111, "contact_atoms_over_3.6_angstrom_from_the_semiconductors": 72, "structure_from_the_learned_potential": {"lattice_angstrom": [[3.854, 3.854, 0.0], [-11.561, 11.561, 0.0], [-0.03, 0.232, 39.336]], "species": ["Ni", "Ni", "Ni", "Ni", "Ni", "Ge", "Ge", "Ge", "Ge", "Ge", "Ni", "Ge", "Ge", "Ge", "Ge", "Ge", "Ni", "Ni", "Ni", "Ni", "Ni", "Ni", "Ni", "Ni", "Ni", "Ni", "P", "P", "P", "P", "P", "P", "Ga", "Ga", "Ga", "Ga", "Ga", "Ga", "P", "P", "P", "P", "P", "P", "Ga", "Ga", "Ga", "Ga", "Ga", "Ga", "P", "P", "P", "P", "P", "P", "Ga", "Ga", "Ga", "Ga", "Ga", "Ga", "P", "P", "P", "P", "P", "P", "Ga", "Ga", "Ga", "Ga", "Ga", "Ga", "P", "P", "P", "P", "P", "P", "Ga", "Ga", "Ga", "Ga", "Ga", "Ga", "P", "P", "P", "P", "P", "P", "Ga", "Ga", "Ga", "Ga", "Ga", "Ga", "P", "P", "P", "P", "P", "P", "Ga", "Ga", "Ga", "Ga", "Ga", "Ga", "P", "P", "P", "P", "P", "P", "Ga", "Ga", "Ga", "Ga", "Ga", "Ga", "P", "P", "P", "P", "P", "P", "Ni", "Ni", "Ni", "Ni", "Ni", "Ni", "Ni", "Ni", "Ni", "Ge", "Ge", "Ge", "Ge", "Ge", "Ni", "Ge", "Ge", "Ge", "Ge", "Ge", "Ni", "Ni", "Ni", "Ni", "Ni", "Ni", "Ni", "Ni", "Ni", "Ni", "Ge", "Ge", "Ge", "Ge", "Ge", "Ge", "Ge", "Ge", "Ge", "Ge", "Ni", "Ni", "Ni", "Ni", "Ni", "Ni", "Ni", "Ni", "Ni", "Ni", "Ge", "Ge", "Ge", "Ge", "Ge", "Ge", "Ge", "Ge", "Ge", "Ge", "Ni", "Ni", "Ni", "Ni", "Ni", "Ni", "Ni", "Ni", "Ni", "Ni", "Ge", "Ge", "Ge", "Ge", "Ge", "Ge", "Ge", "Ge", "Ge", "Ge", "Ni", "Ni", "Ni", "Ni", "Ni"], "cartesian_positions_angstrom": [[-5.156, 12.688, -14.343], [-0.639, 8.169, -14.32], [1.615, 5.942, -14.143], [-2.898, 10.54, -14.341], [-7.471, 15.034, -14.061], [-2.909, 8.277, -13.602], [-5.126, 10.466, -13.527], [-7.41, 12.71, -13.514], [-0.681, 5.95, -13.406], [1.858, 3.706, -13.083], [0.079, 1.986, -12.908], [-3.434, 5.743, -12.891], [-7.672, 9.931, -12.875], [-5.568, 7.844, -12.715], [-9.812, 12.03, -12.404], [-1.662, 3.36, -12.261], [-1.818, 9.478, -11.926], [-3.927, 11.592, -11.783], [-6.003, 13.582, -11.861], [-0.02, 7.548, -11.643], [3.564, 3.851, -11.423], [0.346, 3.861, -11.223], [-3.64, 7.556, -11.41], [-7.843, 11.608, -11.321], [-5.856, 9.745, -11.316], [-1.79, 5.48, -11.281], [-3.73, 9.638, -10.524], [-7.865, 9.548, -10.316], [-7.72, 13.55, -10.277], [-0.007, 1.871, -10.33], [-3.914, 5.612, -10.283], [0.12, 5.828, -10.227], [1.899, 1.954, -8.92], [-5.743, 9.646, -8.897], [-1.994, 9.634, -8.864], [-5.883, 13.493, -8.803], [-1.861, 5.763, -8.809], [-1.851, 1.922, -8.829], [-5.769, 7.723, -7.53], [-5.784, 11.535, -7.494], [-1.96, 7.71, -7.502], [-9.628, 11.594, -7.504], [1.929, 3.843, -7.49], [-1.912, 3.845, -7.464], [-7.7, 7.712, -6.141], [-7.718, 11.558, -6.131], [-0.006, 7.708, -6.136], [-3.866, 7.705, -6.127], [0.008, 0.0, -6.133], [0.015, 3.857, -6.118], [-7.708, 9.634, -4.769], [-7.708, 13.488, -4.769], [-3.854, 5.781, -4.769], [-3.854, 9.634, -4.769], [0.0, 1.927, -4.769], [0.0, 5.781, -4.769], [-5.781, 5.781, -3.406], [-5.781, 9.634, -3.406], [1.927, 5.781, -3.406], [-1.927, 5.781, -3.406], [-9.634, 9.634, -3.406], [1.927, 1.927, -3.406], [-5.781, 7.708, -2.044], [-5.781, 11.561, -2.044], [-1.927, 3.854, -2.044], [-1.927, 7.708, -2.044], [-9.634, 11.561, -2.044], [1.927, 3.854, -2.044], [0.0, 7.708, -0.681], [-3.854, 7.708, -0.681], [0.0, 0.0, -0.681], [0.0, 3.854, -0.681], [-3.854, 11.561, -0.681], [-7.708, 11.561, -0.681], [-3.854, 5.781, 0.681], [-3.854, 9.634, 0.681], [0.0, 1.927, 0.681], [0.0, 5.781, 0.681], [-7.708, 9.634, 0.681], [-7.708, 13.488, 0.681], [1.927, 5.781, 2.044], [-1.927, 5.781, 2.044], [-9.634, 9.634, 2.044], [1.927, 1.927, 2.044], [-5.781, 5.781, 2.044], [-5.781, 9.634, 2.044], [-1.927, 3.854, 3.406], [-1.927, 7.708, 3.406], [-9.634, 11.561, 3.406], [1.927, 3.854, 3.406], [-5.781, 7.708, 3.406], [-5.781, 11.561, 3.406], [0.0, 0.0, 4.769], [0.0, 3.854, 4.769], [-3.854, 11.561, 4.769], [-7.708, 11.561, 4.769], [0.0, 7.708, 4.769], [-3.854, 7.708, 4.769], [0.016, 1.919, 6.127], [0.006, 5.786, 6.121], [-7.719, 9.638, 6.141], [-7.688, 13.491, 6.146], [-3.872, 5.777, 6.131], [-3.875, 9.63, 6.13], [-1.93, 5.801, 7.468], [1.939, 5.762, 7.47], [-1.954, 9.623, 7.494], [1.945, 1.943, 7.493], [-5.797, 9.628, 7.506], [-9.624, 9.634, 7.535], [-1.863, 3.846, 8.785], [-1.999, 7.701, 8.86], [-5.823, 7.691, 8.869], [-9.629, 11.603, 8.875], [-5.75, 11.538, 8.893], [1.912, 3.86, 8.883], [-3.822, 3.912, 10.03], [-7.694, 11.518, 10.195], [-0.006, 0.138, 10.226], [-0.012, 3.851, 10.244], [-3.949, 7.68, 10.284], [-3.83, 11.472, 10.318], [-3.757, 5.702, 11.497], [-7.588, 13.626, 11.645], [0.099, 5.994, 11.618], [-7.783, 9.568, 11.658], [-3.973, 9.526, 11.778], [-0.034, 1.911, 11.862], [-1.959, 6.196, 12.607], [-7.453, 11.548, 12.661], [-0.21, 4.067, 12.669], [-9.531, 13.387, 12.766], [-5.913, 9.455, 12.819], [-9.542, 9.814, 13.014], [-1.986, 2.091, 13.106], [-3.843, 4.227, 13.161], [-11.479, 11.599, 13.293], [-2.239, 8.467, 13.201], [-5.333, 11.484, 13.701], [1.699, 3.769, 14.064], [-0.353, 5.939, 14.209], [-7.736, 13.22, 14.255], [-3.872, 9.732, 14.249], [-5.673, 7.897, 14.544], [-3.097, 5.815, 14.73], [-7.956, 10.475, 14.786], [-0.973, 3.362, 14.863], [-10.276, 12.728, 14.964], [-5.429, 5.658, 15.35], [-0.968, 1.115, 15.674], [-10.2, 10.471, 15.682], [-7.904, 8.185, 15.534], [-3.205, 3.542, 15.653], [-5.922, 9.916, 15.975], [-8.345, 12.356, 16.382], [0.935, 3.111, 16.332], [-1.249, 5.269, 16.331], [-3.743, 7.708, 16.024], [-5.973, 12.268, 16.896], [-8.294, 14.659, 17.069], [1.009, 5.422, 17.052], [-1.405, 7.664, 16.836], [-3.589, 9.993, 16.709], [-7.121, 8.863, 17.717], [-9.523, 11.107, 17.938], [-0.227, 1.877, 17.93], [-2.535, 4.152, 17.91], [-4.815, 6.474, 17.662], [-7.196, 11.164, 18.527], [-9.486, 13.45, 18.644], [-0.199, 4.184, 18.628], [-2.505, 6.479, 18.488], [-4.809, 8.8, 18.356], [-9.035, 9.144, 19.159], [-11.423, 11.551, 19.318], [-2.116, 2.251, 19.31], [-4.503, 4.609, 19.135], [-6.752, 6.874, 19.014], [-5.23, 10.681, 19.764], [-7.525, 13.059, 19.928], [1.692, 3.796, 20.041], [-0.609, 6.138, 19.906], [-2.952, 8.409, 19.786], [-7.921, 10.392, 20.775], [-10.202, 12.743, 20.907], [-0.907, 3.461, 20.899], [-3.271, 5.736, 20.752], [-5.558, 8.077, 20.633], [-7.867, 8.034, 21.349], [-10.261, 10.438, 21.549], [-0.964, 1.136, 21.665], [-3.215, 3.401, 21.527], [-5.609, 5.779, 21.363], [-5.945, 9.986, 22.025], [-8.26, 12.287, 22.189], [0.968, 3.053, 22.323], [-1.379, 5.421, 22.156], [-3.659, 7.69, 22.044], [-5.919, 12.313, 22.744], [-8.286, 14.599, 23.02], [0.921, 5.364, 22.999], [-1.32, 7.74, 22.758], [-3.65, 9.996, 22.736], [-7.15, 8.765, 23.579], [-9.455, 11.143, 23.824], [-0.251, 1.864, 23.962], [-2.467, 4.215, 23.806], [-4.887, 6.492, 23.621], [-7.048, 11.04, 24.32], [-9.498, 13.491, 24.703], [-0.119, 4.169, 24.731], [-2.594, 6.592, 24.314], [-4.858, 8.817, 24.338]]}, "structure_relaxed_in_r2scan": {"lattice_angstrom": [[3.854, 3.854, 0.0], [-11.561, 11.561, 0.0], [-0.013, 0.193, 39.354]], "species": ["Ni", "Ni", "Ni", "Ni", "Ni", "Ge", "Ge", "Ge", "Ge", "Ge", "Ni", "Ge", "Ge", "Ge", "Ge", "Ge", "Ni", "Ni", "Ni", "Ni", "Ni", "Ni", "Ni", "Ni", "Ni", "Ni", "P", "P", "P", "P", "P", "P", "Ga", "Ga", "Ga", "Ga", "Ga", "Ga", "P", "P", "P", "P", "P", "P", "Ga", "Ga", "Ga", "Ga", "Ga", "Ga", "P", "P", "P", "P", "P", "P", "Ga", "Ga", "Ga", "Ga", "Ga", "Ga", "P", "P", "P", "P", "P", "P", "Ga", "Ga", "Ga", "Ga", "Ga", "Ga", "P", "P", "P", "P", "P", "P", "Ga", "Ga", "Ga", "Ga", "Ga", "Ga", "P", "P", "P", "P", "P", "P", "Ga", "Ga", "Ga", "Ga", "Ga", "Ga", "P", "P", "P", "P", "P", "P", "Ga", "Ga", "Ga", "Ga", "Ga", "Ga", "P", "P", "P", "P", "P", "P", "Ga", "Ga", "Ga", "Ga", "Ga", "Ga", "P", "P", "P", "P", "P", "P", "Ni", "Ni", "Ni", "Ni", "Ni", "Ni", "Ni", "Ni", "Ni", "Ge", "Ge", "Ge", "Ge", "Ge", "Ni", "Ge", "Ge", "Ge", "Ge", "Ge", "Ni", "Ni", "Ni", "Ni", "Ni", "Ni", "Ni", "Ni", "Ni", "Ni", "Ge", "Ge", "Ge", "Ge", "Ge", "Ge", "Ge", "Ge", "Ge", "Ge", "Ni", "Ni", "Ni", "Ni", "Ni", "Ni", "Ni", "Ni", "Ni", "Ni", "Ge", "Ge", "Ge", "Ge", "Ge", "Ge", "Ge", "Ge", "Ge", "Ge", "Ni", "Ni", "Ni", "Ni", "Ni", "Ni", "Ni", "Ni", "Ni", "Ni", "Ge", "Ge", "Ge", "Ge", "Ge", "Ge", "Ge", "Ge", "Ge", "Ge", "Ni", "Ni", "Ni", "Ni", "Ni"], "cartesian_positions_angstrom": [[-5.211, 12.768, -14.354], [-0.668, 8.212, -14.341], [1.567, 6.032, -14.147], [-2.905, 10.551, -14.362], [-7.457, 15.063, -14.086], [-2.944, 8.288, -13.63], [-5.139, 10.532, -13.544], [-7.455, 12.736, -13.515], [-0.735, 5.996, -13.423], [1.87, 3.811, -13.011], [-0.023, 1.911, -12.81], [-3.45, 5.781, -12.908], [-7.659, 9.953, -12.884], [-5.588, 7.868, -12.722], [-9.805, 12.043, -12.413], [-1.668, 3.437, -12.27], [-1.833, 9.486, -11.966], [-3.944, 11.614, -11.772], [-5.974, 13.567, -11.882], [-0.034, 7.579, -11.651], [3.635, 3.767, -11.384], [0.312, 3.774, -11.164], [-3.675, 7.598, -11.416], [-7.857, 11.611, -11.305], [-5.84, 9.757, -11.323], [-1.83, 5.548, -11.271], [-3.715, 9.658, -10.518], [-7.86, 9.562, -10.304], [-7.677, 13.498, -10.207], [-0.004, 1.791, -10.296], [-3.939, 5.662, -10.287], [0.147, 5.797, -10.298], [1.916, 1.938, -8.907], [-5.752, 9.643, -8.911], [-1.995, 9.628, -8.842], [-5.847, 13.495, -8.756], [-1.833, 5.763, -8.843], [-1.864, 1.91, -8.832], [-5.773, 7.727, -7.529], [-5.773, 11.526, -7.491], [-1.946, 7.693, -7.508], [-9.624, 11.595, -7.478], [1.926, 3.839, -7.488], [-1.913, 3.849, -7.487], [-7.697, 7.71, -6.137], [-7.707, 11.558, -6.124], [-0.0, 7.709, -6.142], [-3.86, 7.701, -6.132], [-0.001, -0.0, -6.131], [0.01, 3.854, -6.124], [-7.708, 9.634, -4.769], [-7.708, 13.488, -4.769], [-3.854, 5.781, -4.769], [-3.854, 9.634, -4.769], [0.0, 1.927, -4.769], [0.0, 5.781, -4.769], [-5.781, 5.781, -3.406], [-5.781, 9.634, -3.406], [1.927, 5.781, -3.406], [-1.927, 5.781, -3.406], [-9.634, 9.634, -3.406], [1.927, 1.927, -3.406], [-5.781, 7.708, -2.044], [-5.781, 11.561, -2.044], [-1.927, 3.854, -2.044], [-1.927, 7.708, -2.044], [-9.634, 11.561, -2.044], [1.927, 3.854, -2.044], [0.0, 7.708, -0.681], [-3.854, 7.708, -0.681], [0.0, 0.0, -0.681], [0.0, 3.854, -0.681], [-3.854, 11.561, -0.681], [-7.708, 11.561, -0.681], [-3.854, 5.781, 0.681], [-3.854, 9.634, 0.681], [0.0, 1.927, 0.681], [0.0, 5.781, 0.681], [-7.708, 9.634, 0.681], [-7.708, 13.488, 0.681], [1.927, 5.781, 2.044], [-1.927, 5.781, 2.044], [-9.634, 9.634, 2.044], [1.927, 1.927, 2.044], [-5.781, 5.781, 2.044], [-5.781, 9.634, 2.044], [-1.927, 3.854, 3.406], [-1.927, 7.708, 3.406], [-9.634, 11.561, 3.406], [1.927, 3.854, 3.406], [-5.781, 7.708, 3.406], [-5.781, 11.561, 3.406], [0.0, 0.0, 4.769], [0.0, 3.854, 4.769], [-3.854, 11.561, 4.769], [-7.708, 11.561, 4.769], [0.0, 7.708, 4.769], [-3.854, 7.708, 4.769], [0.028, 1.917, 6.13], [0.011, 5.785, 6.122], [-7.71, 9.638, 6.143], [-7.682, 13.491, 6.144], [-3.863, 5.775, 6.13], [-3.858, 9.635, 6.127], [-1.923, 5.797, 7.469], [1.948, 5.758, 7.47], [-1.94, 9.621, 7.501], [1.958, 1.933, 7.5], [-5.779, 9.635, 7.497], [-9.62, 9.627, 7.538], [-1.855, 3.84, 8.788], [-1.995, 7.693, 8.86], [-5.783, 7.706, 8.852], [-9.603, 11.588, 8.887], [-5.743, 11.536, 8.903], [1.922, 3.856, 8.885], [-3.82, 3.914, 10.024], [-7.677, 11.483, 10.23], [0.012, 0.111, 10.209], [-0.005, 3.85, 10.25], [-3.935, 7.694, 10.314], [-3.792, 11.511, 10.276], [-3.733, 5.694, 11.49], [-7.616, 13.631, 11.665], [0.125, 5.98, 11.613], [-7.766, 9.514, 11.739], [-3.732, 9.586, 11.723], [-0.033, 1.875, 11.852], [-1.925, 6.171, 12.587], [-7.527, 11.538, 12.64], [-0.156, 4.028, 12.67], [-9.562, 13.424, 12.777], [-5.737, 9.396, 12.544], [-9.55, 9.731, 13.063], [-1.98, 2.108, 13.096], [-3.808, 4.202, 13.169], [-11.442, 11.572, 13.327], [-2.197, 8.43, 13.234], [-5.451, 11.356, 13.694], [1.722, 3.786, 14.074], [-0.348, 5.918, 14.204], [-7.762, 13.196, 14.271], [-3.753, 9.875, 14.113], [-5.852, 7.907, 14.389], [-3.109, 5.834, 14.733], [-7.988, 10.499, 14.815], [-0.987, 3.376, 14.866], [-10.27, 12.735, 14.994], [-5.431, 5.657, 15.362], [-0.966, 1.133, 15.693], [-10.218, 10.456, 15.697], [-8.036, 8.207, 15.523], [-3.23, 3.556, 15.648], [-5.908, 9.875, 15.902], [-8.381, 12.356, 16.429], [0.91, 3.113, 16.366], [-1.265, 5.279, 16.328], [-3.864, 7.811, 15.846], [-6.026, 12.253, 16.923], [-8.312, 14.662, 17.084], [0.99, 5.434, 17.055], [-1.473, 7.665, 16.8], [-3.594, 10.029, 16.648], [-7.15, 8.851, 17.672], [-9.549, 11.106, 17.961], [-0.249, 1.879, 17.947], [-2.555, 4.152, 17.9], [-4.807, 6.527, 17.578], [-7.215, 11.148, 18.552], [-9.516, 13.468, 18.673], [-0.211, 4.188, 18.644], [-2.495, 6.463, 18.488], [-4.84, 8.834, 18.298], [-9.047, 9.154, 19.173], [-11.443, 11.558, 19.342], [-2.13, 2.261, 19.322], [-4.536, 4.658, 19.092], [-6.74, 6.868, 18.996], [-5.228, 10.69, 19.754], [-7.542, 13.062, 19.934], [1.669, 3.804, 20.063], [-0.613, 6.164, 19.898], [-2.975, 8.412, 19.742], [-7.925, 10.392, 20.794], [-10.217, 12.753, 20.939], [-0.919, 3.47, 20.919], [-3.287, 5.738, 20.738], [-5.568, 8.086, 20.605], [-7.875, 8.04, 21.348], [-10.282, 10.445, 21.564], [-0.987, 1.142, 21.674], [-3.222, 3.394, 21.541], [-5.62, 5.783, 21.341], [-5.936, 9.969, 22.021], [-8.259, 12.292, 22.193], [0.943, 3.057, 22.379], [-1.398, 5.439, 22.143], [-3.677, 7.71, 22.015], [-5.919, 12.318, 22.748], [-8.306, 14.611, 23.059], [0.901, 5.359, 23.047], [-1.326, 7.754, 22.749], [-3.646, 10.01, 22.733], [-7.166, 8.767, 23.594], [-9.448, 11.188, 23.834], [-0.283, 1.849, 24.011], [-2.465, 4.235, 23.801], [-4.881, 6.501, 23.606], [-7.041, 11.043, 24.32], [-9.558, 13.574, 24.782], [-0.09, 4.118, 24.84], [-2.595, 6.595, 24.286], [-4.864, 8.837, 24.322]]}}, {"contact_face": "(001)", "contact_strains_percent": [5.3, 2.6], "area_angstrom2": 59.4, "formula": "Ga32Ge24Ni32P36", "electron_barrier_eV": 1.36, "hole_barrier_eV": 0.87, "interface_energy_J_per_m2": 0.88, "k_mesh": [6, 4, 1], "largest_force_eV_per_angstrom": 0.034, "relaxation_settled": true, "thickest_mixed_layer_angstrom": 0.0, "contact_atoms": 56, "contact_atoms_over_3.6_angstrom_from_the_semiconductors": 32, "structure_from_the_learned_potential": {"lattice_angstrom": [[3.854, 3.854, 0.0], [-7.707, 7.707, 0.0], [0.635, -0.639, 35.722]], "species": ["Ni", "Ni", "Ni", "Ge", "Ge", "Ge", "Ni", "Ge", "Ge", "Ge", "Ni", "Ni", "Ni", "Ni", "Ni", "Ni", "P", "P", "P", "P", "Ga", "Ga", "Ga", "Ga", "P", "P", "P", "P", "Ga", "Ga", "Ga", "Ga", "P", "P", "P", "P", "Ga", "Ga", "Ga", "Ga", "P", "P", "P", "P", "Ga", "Ga", "Ga", "Ga", "P", "P", "P", "P", "Ga", "Ga", "Ga", "Ga", "P", "P", "P", "P", "Ga", "Ga", "Ga", "Ga", "P", "P", "P", "P", "Ga", "Ga", "Ga", "Ga", "P", "P", "P", "P", "Ga", "Ga", "Ga", "Ga", "P", "P", "P", "P", "Ni", "Ni", "Ni", "Ni", "Ni", "Ni", "Ge", "Ge", "Ge", "Ni", "Ge", "Ge", "Ge", "Ni", "Ni", "Ni", "Ni", "Ni", "Ni", "Ge", "Ge", "Ge", "Ge", "Ge", "Ge", "Ni", "Ni", "Ni", "Ni", "Ni", "Ni", "Ge", "Ge", "Ge", "Ge", "Ge", "Ge", "Ni", "Ni", "Ni"], "cartesian_positions_angstrom": [[1.066, 3.034, -14.224], [-1.463, 5.42, -14.324], [-4.241, 8.198, -13.987], [-4.33, 10.532, -13.529], [0.885, 5.315, -13.464], [-1.985, 7.685, -12.986], [-3.707, 5.859, -12.774], [-0.175, 1.756, -12.829], [-5.688, 7.247, -12.366], [-2.017, 4.236, -12.35], [-5.657, 9.576, -11.814], [0.174, 3.867, -11.629], [-3.699, 7.781, -11.311], [-0.205, 7.668, -11.377], [-7.706, 7.728, -11.332], [-1.932, 2.088, -11.321], [-3.847, 5.783, -10.357], [-3.89, 9.67, -10.243], [-0.079, 5.713, -10.352], [0.106, 2.005, -10.241], [-5.759, 5.744, -8.938], [-1.963, 5.777, -8.9], [-5.712, 9.64, -8.76], [1.851, 5.781, -8.836], [-5.776, 7.66, -7.499], [-1.917, 7.696, -7.52], [-1.938, 3.858, -7.504], [1.931, 3.881, -7.461], [3.876, 3.855, -6.127], [-0.014, 3.857, -6.131], [-3.86, 3.853, -6.136], [-3.842, 7.705, -6.144], [0.0, 1.927, -4.769], [0.0, 5.781, -4.769], [-3.854, 5.781, -4.769], [-3.854, 9.634, -4.769], [-1.927, 9.634, -3.406], [1.927, 1.927, -3.406], [-1.927, 1.927, -3.406], [-1.927, 5.781, -3.406], [-5.781, 7.708, -2.044], [1.927, 3.854, -2.044], [-1.927, 3.854, -2.044], [-1.927, 7.708, -2.044], [-3.854, 3.854, -0.681], [-3.854, 7.708, -0.681], [3.854, 3.854, -0.681], [0.0, 3.854, -0.681], [-3.854, 5.781, 0.681], [-3.854, 9.634, 0.681], [0.0, 1.927, 0.681], [0.0, 5.781, 0.681], [-1.927, 1.927, 2.044], [-1.927, 5.781, 2.044], [-5.781, 5.781, 2.044], [-5.781, 9.634, 2.044], [-1.927, 3.854, 3.406], [-1.927, 7.708, 3.406], [-5.781, 7.708, 3.406], [1.927, 3.854, 3.406], [3.854, 3.854, 4.769], [0.0, 3.854, 4.769], [0.0, 7.708, 4.769], [-3.854, 7.708, 4.769], [0.006, 1.922, 6.127], [0.004, 5.783, 6.127], [-3.865, 5.78, 6.132], [-3.858, 9.634, 6.132], [-1.928, 5.8, 7.482], [1.936, 5.766, 7.49], [-5.78, 9.624, 7.504], [-5.791, 5.788, 7.512], [-1.896, 3.856, 8.819], [1.934, 3.844, 8.864], [-1.975, 7.707, 8.859], [-5.792, 7.712, 8.884], [0.002, 3.777, 10.198], [-3.847, 3.915, 10.115], [-3.857, 11.524, 10.263], [-3.889, 7.723, 10.301], [0.078, 5.885, 11.6], [-0.067, 1.848, 11.713], [-3.818, 5.737, 11.6], [-3.849, 9.636, 11.719], [0.164, 3.848, 12.683], [-1.907, 5.783, 12.692], [-5.818, 9.43, 12.742], [-5.705, 5.939, 12.673], [-1.916, 2.1, 12.988], [-3.911, 3.972, 13.167], [2.316, 3.765, 13.709], [-2.384, 7.802, 13.723], [-0.173, 5.604, 14.192], [-3.775, 9.778, 14.139], [-5.806, 7.651, 14.35], [-0.469, 2.808, 14.825], [-2.961, 5.302, 14.889], [-5.293, 5.393, 15.351], [-0.359, 0.462, 15.686], [-2.748, 2.992, 15.587], [1.772, 2.074, 15.469], [-0.964, 4.901, 16.273], [-3.714, 7.543, 15.727], [1.336, 4.437, 16.606], [-1.146, 7.28, 16.72], [-3.565, 9.817, 16.506], [0.777, 1.496, 17.549], [-2.187, 3.625, 17.8], [-4.633, 6.296, 17.588], [0.105, 3.786, 18.532], [-2.016, 5.956, 18.513], [-4.685, 8.602, 18.178], [-1.354, 1.394, 18.548], [-4.249, 4.312, 18.906], [-6.895, 6.981, 18.57], [2.335, 2.956, 19.285], [0.206, 5.918, 19.533], [-2.701, 8.216, 19.497], [-0.706, 2.625, 20.474], [-3.034, 5.432, 20.58], [-5.572, 7.855, 20.366], [-0.245, 0.328, 20.808], [-3.077, 3.063, 21.611], [-5.305, 5.28, 21.354]]}, "structure_relaxed_in_r2scan": {"lattice_angstrom": [[3.854, 3.854, 0.0], [-7.707, 7.707, 0.0], [0.612, -0.624, 35.719]], "species": ["Ni", "Ni", "Ni", "Ge", "Ge", "Ge", "Ni", "Ge", "Ge", "Ge", "Ni", "Ni", "Ni", "Ni", "Ni", "Ni", "P", "P", "P", "P", "Ga", "Ga", "Ga", "Ga", "P", "P", "P", "P", "Ga", "Ga", "Ga", "Ga", "P", "P", "P", "P", "Ga", "Ga", "Ga", "Ga", "P", "P", "P", "P", "Ga", "Ga", "Ga", "Ga", "P", "P", "P", "P", "Ga", "Ga", "Ga", "Ga", "P", "P", "P", "P", "Ga", "Ga", "Ga", "Ga", "P", "P", "P", "P", "Ga", "Ga", "Ga", "Ga", "P", "P", "P", "P", "Ga", "Ga", "Ga", "Ga", "P", "P", "P", "P", "Ni", "Ni", "Ni", "Ni", "Ni", "Ni", "Ge", "Ge", "Ge", "Ni", "Ge", "Ge", "Ge", "Ni", "Ni", "Ni", "Ni", "Ni", "Ni", "Ge", "Ge", "Ge", "Ge", "Ge", "Ge", "Ni", "Ni", "Ni", "Ni", "Ni", "Ni", "Ge", "Ge", "Ge", "Ge", "Ge", "Ge", "Ni", "Ni", "Ni"], "cartesian_positions_angstrom": [[1.109, 3.006, -14.2], [-1.451, 5.434, -14.29], [-4.24, 8.167, -14.016], [-4.284, 10.527, -13.542], [0.918, 5.312, -13.471], [-1.961, 7.699, -12.967], [-3.716, 5.862, -12.742], [-0.185, 1.744, -12.828], [-5.694, 7.246, -12.372], [-2.003, 4.236, -12.341], [-5.663, 9.601, -11.855], [0.181, 3.856, -11.628], [-3.734, 7.789, -11.304], [-0.18, 7.682, -11.36], [-7.682, 7.723, -11.316], [-1.93, 2.068, -11.318], [-3.851, 5.8, -10.342], [-3.903, 9.67, -10.225], [-0.087, 5.715, -10.359], [0.106, 1.991, -10.227], [-5.765, 5.764, -8.928], [-1.959, 5.775, -8.894], [-5.717, 9.639, -8.744], [1.862, 5.784, -8.849], [-5.781, 7.666, -7.489], [-1.92, 7.702, -7.525], [-1.944, 3.859, -7.508], [1.923, 3.887, -7.468], [3.864, 3.856, -6.122], [-0.02, 3.856, -6.131], [-3.867, 3.853, -6.137], [-3.841, 7.704, -6.142], [0.0, 1.927, -4.769], [0.0, 5.781, -4.769], [-3.854, 5.781, -4.769], [-3.854, 9.634, -4.769], [-1.927, 9.634, -3.406], [1.927, 1.927, -3.406], [-1.927, 1.927, -3.406], [-1.927, 5.781, -3.406], [-5.781, 7.708, -2.044], [1.927, 3.854, -2.044], [-1.927, 3.854, -2.044], [-1.927, 7.708, -2.044], [-3.854, 3.854, -0.681], [-3.854, 7.708, -0.681], [3.854, 3.854, -0.681], [0.0, 3.854, -0.681], [-3.854, 5.781, 0.681], [-3.854, 9.634, 0.681], [0.0, 1.927, 0.681], [0.0, 5.781, 0.681], [-1.927, 1.927, 2.044], [-1.927, 5.781, 2.044], [-5.781, 5.781, 2.044], [-5.781, 9.634, 2.044], [-1.927, 3.854, 3.406], [-1.927, 7.708, 3.406], [-5.781, 7.708, 3.406], [1.927, 3.854, 3.406], [3.854, 3.854, 4.769], [0.0, 3.854, 4.769], [0.0, 7.708, 4.769], [-3.854, 7.708, 4.769], [0.004, 1.921, 6.131], [0.008, 5.782, 6.13], [-3.862, 5.778, 6.136], [-3.856, 9.634, 6.135], [-1.924, 5.788, 7.479], [1.934, 5.757, 7.494], [-5.782, 9.617, 7.503], [-5.789, 5.79, 7.51], [-1.891, 3.847, 8.828], [1.934, 3.834, 8.871], [-1.968, 7.7, 8.852], [-5.786, 7.71, 8.891], [0.005, 3.785, 10.211], [-3.847, 3.91, 10.104], [-3.859, 11.523, 10.258], [-3.869, 7.716, 10.292], [0.067, 5.881, 11.589], [-0.063, 1.834, 11.721], [-3.816, 5.723, 11.587], [-3.832, 9.631, 11.705], [0.144, 3.844, 12.679], [-1.908, 5.798, 12.677], [-5.804, 9.448, 12.724], [-5.697, 5.892, 12.667], [-1.922, 2.102, 12.99], [-3.885, 3.962, 13.218], [2.313, 3.771, 13.703], [-2.386, 7.786, 13.734], [-0.182, 5.587, 14.19], [-3.769, 9.763, 14.105], [-5.784, 7.664, 14.329], [-0.465, 2.835, 14.832], [-2.957, 5.338, 14.904], [-5.317, 5.383, 15.379], [-0.342, 0.464, 15.652], [-2.772, 3.025, 15.562], [1.802, 2.082, 15.489], [-0.953, 4.906, 16.282], [-3.735, 7.546, 15.727], [1.355, 4.461, 16.61], [-1.146, 7.278, 16.743], [-3.558, 9.824, 16.496], [0.772, 1.516, 17.538], [-2.189, 3.616, 17.784], [-4.682, 6.302, 17.592], [0.121, 3.789, 18.522], [-1.975, 5.935, 18.536], [-4.691, 8.615, 18.166], [-1.362, 1.418, 18.558], [-4.244, 4.313, 18.916], [-6.924, 7.031, 18.546], [2.318, 2.962, 19.298], [0.218, 5.922, 19.543], [-2.704, 8.176, 19.49], [-0.692, 2.653, 20.471], [-3.038, 5.448, 20.586], [-5.584, 7.861, 20.339], [-0.248, 0.344, 20.8], [-3.076, 3.101, 21.591], [-5.317, 5.269, 21.356]]}}, {"contact_face": "(001)", "contact_strains_percent": [-0.1, -2.6], "area_angstrom2": 89.1, "formula": "Ga48Ge50Ni59P54", "electron_barrier_eV": 1.23, "hole_barrier_eV": 1.0, "interface_energy_J_per_m2": 1.25, "rough_electron_barriers_at_the_semiconductors_upper_and_lower_faces_from_the_field_in_its_middle_eV": [1.17, 1.3], "k_mesh": [4, 4, 1], "largest_force_eV_per_angstrom": 0.105, "relaxation_settled": true, "thickest_mixed_layer_angstrom": 0.0, "contact_atoms": 109, "contact_atoms_over_3.6_angstrom_from_the_semiconductors": 72, "structure_from_the_learned_potential": {"lattice_angstrom": [[3.854, 7.707, 0.0], [-7.707, 7.707, 0.0], [-2.436, 4.799, 39.436]], "species": ["Ni", "Ni", "Ni", "Ni", "Ni", "Ge", "Ge", "Ge", "Ge", "Ge", "Ge", "Ge", "Ge", "Ge", "Ge", "Ni", "Ni", "Ni", "Ni", "Ni", "Ni", "Ni", "Ni", "Ni", "Ni", "P", "P", "P", "P", "P", "P", "Ga", "Ga", "Ga", "Ga", "Ga", "Ga", "P", "P", "P", "P", "P", "P", "Ga", "Ga", "Ga", "Ga", "Ga", "Ga", "P", "P", "P", "P", "P", "P", "Ga", "Ga", "Ga", "Ga", "Ga", "Ga", "P", "P", "P", "P", "P", "P", "Ga", "Ga", "Ga", "Ga", "Ga", "Ga", "P", "P", "P", "P", "P", "P", "Ga", "Ga", "Ga", "Ga", "Ga", "Ga", "P", "P", "P", "P", "P", "P", "Ga", "Ga", "Ga", "Ga", "Ga", "Ga", "P", "P", "P", "P", "P", "P", "Ga", "Ga", "Ga", "Ga", "Ga", "Ga", "P", "P", "P", "P", "P", "P", "Ga", "Ga", "Ga", "Ga", "Ga", "Ga", "P", "P", "P", "P", "P", "P", "Ni", "Ni", "Ni", "Ni", "Ni", "Ni", "Ni", "Ni", "Ni", "Ge", "Ge", "Ge", "Ge", "Ge", "Ge", "Ge", "Ge", "Ge", "Ge", "Ni", "Ni", "Ni", "Ni", "Ni", "Ni", "Ni", "Ni", "Ni", "Ni", "Ge", "Ge", "Ge", "Ge", "Ge", "Ge", "Ge", "Ge", "Ge", "Ge", "Ni", "Ni", "Ni", "Ni", "Ni", "Ni", "Ni", "Ni", "Ni", "Ni", "Ge", "Ge", "Ge", "Ge", "Ge", "Ge", "Ge", "Ge", "Ge", "Ge", "Ni", "Ni", "Ni", "Ni", "Ni", "Ni", "Ni", "Ni", "Ni", "Ni", "Ge", "Ge", "Ge", "Ge", "Ge", "Ge", "Ge", "Ge", "Ge", "Ge", "Ni", "Ni", "Ni", "Ni", "Ni"], "cartesian_positions_angstrom": [[-4.081, 10.011, -14.522], [-1.636, 5.403, -14.528], [-7.052, 8.549, -14.603], [1.144, 6.838, -14.475], [-0.989, 11.567, -14.352], [-1.87, 9.433, -13.726], [0.499, 4.657, -13.709], [-4.325, 14.461, -13.705], [-4.988, 8.003, -13.576], [-2.636, 3.348, -13.56], [-0.196, 2.101, -12.883], [-1.724, 13.097, -12.693], [-2.382, 6.582, -12.729], [0.695, 8.274, -12.597], [-4.833, 11.058, -12.512], [-0.174, 6.207, -12.177], [-2.448, 10.818, -11.901], [-3.886, 13.022, -12.025], [-3.796, 4.359, -11.709], [3.562, 7.824, -11.516], [-1.548, 8.476, -11.567], [-5.768, 9.233, -11.455], [-4.19, 7.166, -11.511], [0.522, 3.771, -11.438], [-2.032, 2.24, -11.394], [-0.296, 10.137, -10.68], [-3.632, 9.214, -10.677], [0.01, 1.934, -10.27], [-0.007, 5.513, -10.183], [-3.859, 13.879, -10.116], [-3.843, 5.687, -9.982], [-5.644, 9.583, -8.928], [-1.947, 9.625, -8.916], [1.834, 9.685, -8.907], [1.904, 5.807, -8.877], [-1.864, 5.718, -8.782], [-5.817, 5.818, -8.779], [-5.738, 11.54, -7.555], [-1.989, 11.537, -7.505], [-1.884, 7.711, -7.512], [1.884, 7.747, -7.524], [-5.745, 7.743, -7.451], [-1.939, 3.811, -7.437], [-0.017, 0.025, -6.145], [0.036, 3.828, -6.144], [0.007, 7.722, -6.116], [-3.893, 3.844, -6.129], [-3.811, 7.717, -6.122], [-3.876, 11.55, -6.118], [0.0, 1.927, -4.769], [0.0, 5.781, -4.769], [0.0, 9.634, -4.769], [-3.854, 5.781, -4.769], [-3.854, 9.634, -4.769], [-3.854, 13.488, -4.769], [-5.781, 5.781, -3.406], [-5.781, 9.634, -3.406], [1.927, 5.781, -3.406], [-1.927, 1.927, -3.406], [-1.927, 5.781, -3.406], [-1.927, 9.634, -3.406], [-5.781, 7.708, -2.044], [1.927, 3.854, -2.044], [1.927, 7.708, -2.044], [-1.927, 3.854, -2.044], [-1.927, 7.708, -2.044], [-1.927, 11.561, -2.044], [-3.854, 3.854, -0.681], [-3.854, 7.708, -0.681], [-3.854, 11.561, -0.681], [0.0, 0.0, -0.681], [0.0, 3.854, -0.681], [0.0, 7.708, -0.681], [-3.854, 5.781, 0.681], [-3.854, 9.634, 0.681], [-3.854, 13.488, 0.681], [0.0, 1.927, 0.681], [0.0, 5.781, 0.681], [0.0, 9.634, 0.681], [1.927, 9.634, 2.044], [-1.927, 5.781, 2.044], [-1.927, 9.634, 2.044], [-5.781, 5.781, 2.044], [-5.781, 9.634, 2.044], [1.927, 5.781, 2.044], [-1.927, 3.854, 3.406], [-1.927, 7.708, 3.406], [-1.927, 11.561, 3.406], [-5.781, 7.708, 3.406], [1.927, 3.854, 3.406], [1.927, 7.708, 3.406], [0.0, 0.0, 4.769], [0.0, 3.854, 4.769], [0.0, 7.708, 4.769], [-3.854, 3.854, 4.769], [-3.854, 7.708, 4.769], [-3.854, 11.561, 4.769], [-0.009, 1.924, 6.127], [0.007, 5.782, 6.141], [0.018, 9.631, 6.117], [-3.86, 5.78, 6.136], [-3.855, 9.637, 6.127], [-3.866, 13.485, 6.154], [-1.906, 9.631, 7.451], [-5.79, 9.639, 7.478], [-1.93, 13.471, 7.501], [-1.927, 1.942, 7.502], [-1.925, 5.78, 7.488], [1.916, 5.779, 7.539], [-5.786, 7.709, 8.843], [-1.868, 11.516, 8.852], [1.871, 3.819, 8.877], [-1.939, 7.728, 8.838], [-1.911, 3.868, 8.868], [1.932, 7.746, 8.892], [-3.835, 11.418, 10.099], [-3.882, 7.672, 10.181], [-7.671, 7.774, 10.257], [-0.017, 7.724, 10.189], [-3.813, 3.929, 10.245], [-0.044, 3.823, 10.32], [-3.896, 13.398, 11.412], [0.071, 5.835, 11.657], [-0.074, 1.903, 11.728], [-3.85, 5.773, 11.771], [-4.214, 9.677, 11.741], [0.202, 9.857, 11.955], [-3.232, 7.838, 12.516], [2.028, 5.088, 12.558], [-5.979, 6.159, 12.64], [-3.438, 11.516, 12.688], [-0.526, 7.914, 12.559], [-0.889, 11.686, 12.936], [-1.821, 5.715, 12.974], [-6.02, 10.161, 12.961], [2.041, 9.151, 13.124], [-2.039, 9.654, 13.467], [-4.288, 14.442, 13.641], [-5.289, 8.045, 13.771], [-2.5, 3.631, 13.718], [0.174, 4.774, 13.9], [-4.894, 11.616, 14.626], [-0.12, 2.264, 14.674], [-2.686, 7.078, 14.711], [-1.76, 13.059, 14.768], [0.512, 8.248, 14.727], [-2.688, 10.99, 15.377], [-0.548, 6.331, 15.492], [-3.388, 4.876, 15.487], [2.742, 7.982, 15.463], [-5.705, 9.523, 15.519], [-1.466, 8.749, 15.936], [-3.862, 13.332, 15.964], [-2.369, 2.484, 15.845], [-4.648, 7.155, 16.07], [0.794, 4.105, 16.136], [-3.693, 9.281, 16.724], [1.607, 6.258, 16.69], [-0.662, 10.846, 16.701], [-6.846, 7.773, 16.75], [-1.458, 4.577, 16.799], [-0.86, 7.309, 17.711], [-3.141, 11.92, 17.679], [2.255, 8.877, 17.689], [-3.903, 5.729, 17.74], [-6.184, 10.344, 17.76], [-3.077, 7.858, 18.467], [-5.368, 12.521, 18.423], [0.038, 9.416, 18.434], [-6.123, 6.343, 18.443], [-0.686, 3.255, 18.511], [-4.163, 10.204, 18.998], [1.19, 7.135, 18.965], [-1.129, 11.715, 18.982], [-7.304, 8.65, 19.019], [-1.884, 5.55, 19.01], [-1.974, 9.583, 19.701], [-4.303, 14.229, 19.71], [-2.75, 3.414, 19.735], [-5.076, 8.068, 19.752], [0.357, 5.006, 19.747], [-2.626, 6.923, 20.72], [-4.895, 11.604, 20.704], [0.502, 8.543, 20.712], [-1.826, 13.162, 20.691], [-0.272, 2.38, 20.736], [-0.362, 6.427, 21.441], [-2.645, 11.027, 21.425], [2.74, 7.953, 21.456], [-3.503, 4.788, 21.469], [-5.792, 9.473, 21.469], [-1.586, 8.686, 21.892], [-3.848, 13.358, 21.944], [-2.274, 2.549, 22.008], [-4.615, 7.15, 22.014], [0.813, 4.095, 22.007], [-3.756, 9.307, 22.686], [1.653, 6.217, 22.717], [-0.643, 10.701, 22.812], [-6.822, 7.757, 22.799], [-1.419, 4.672, 22.685], [-0.811, 7.495, 23.718], [-3.181, 11.993, 23.661], [2.312, 8.836, 23.721], [-3.942, 5.646, 23.711], [-6.228, 10.379, 23.769], [-3.158, 7.812, 24.378], [-5.397, 12.5, 24.462], [0.25, 9.498, 24.756], [-6.057, 6.374, 24.536], [-0.795, 3.276, 24.497]]}, "structure_relaxed_in_r2scan": {"lattice_angstrom": [[3.854, 7.707, 0.0], [-7.707, 7.707, 0.0], [-2.418, 4.801, 39.455]], "species": ["Ni", "Ni", "Ni", "Ni", "Ni", "Ge", "Ge", "Ge", "Ge", "Ge", "Ge", "Ge", "Ge", "Ge", "Ge", "Ni", "Ni", "Ni", "Ni", "Ni", "Ni", "Ni", "Ni", "Ni", "Ni", "P", "P", "P", "P", "P", "P", "Ga", "Ga", "Ga", "Ga", "Ga", "Ga", "P", "P", "P", "P", "P", "P", "Ga", "Ga", "Ga", "Ga", "Ga", "Ga", "P", "P", "P", "P", "P", "P", "Ga", "Ga", "Ga", "Ga", "Ga", "Ga", "P", "P", "P", "P", "P", "P", "Ga", "Ga", "Ga", "Ga", "Ga", "Ga", "P", "P", "P", "P", "P", "P", "Ga", "Ga", "Ga", "Ga", "Ga", "Ga", "P", "P", "P", "P", "P", "P", "Ga", "Ga", "Ga", "Ga", "Ga", "Ga", "P", "P", "P", "P", "P", "P", "Ga", "Ga", "Ga", "Ga", "Ga", "Ga", "P", "P", "P", "P", "P", "P", "Ga", "Ga", "Ga", "Ga", "Ga", "Ga", "P", "P", "P", "P", "P", "P", "Ni", "Ni", "Ni", "Ni", "Ni", "Ni", "Ni", "Ni", "Ni", "Ge", "Ge", "Ge", "Ge", "Ge", "Ge", "Ge", "Ge", "Ge", "Ge", "Ni", "Ni", "Ni", "Ni", "Ni", "Ni", "Ni", "Ni", "Ni", "Ni", "Ge", "Ge", "Ge", "Ge", "Ge", "Ge", "Ge", "Ge", "Ge", "Ge", "Ni", "Ni", "Ni", "Ni", "Ni", "Ni", "Ni", "Ni", "Ni", "Ni", "Ge", "Ge", "Ge", "Ge", "Ge", "Ge", "Ge", "Ge", "Ge", "Ge", "Ni", "Ni", "Ni", "Ni", "Ni", "Ni", "Ni", "Ni", "Ni", "Ni", "Ge", "Ge", "Ge", "Ge", "Ge", "Ge", "Ge", "Ge", "Ge", "Ge", "Ni", "Ni", "Ni", "Ni", "Ni"], "cartesian_positions_angstrom": [[-4.112, 10.027, -14.536], [-1.629, 5.406, -14.536], [-7.094, 8.547, -14.589], [1.117, 6.839, -14.503], [-0.972, 11.575, -14.367], [-1.872, 9.427, -13.759], [0.51, 4.63, -13.738], [-4.369, 14.456, -13.699], [-5.026, 8.044, -13.544], [-2.62, 3.384, -13.53], [-0.224, 2.137, -12.889], [-1.736, 13.114, -12.704], [-2.379, 6.67, -12.812], [0.677, 8.276, -12.648], [-4.823, 10.996, -12.491], [-0.193, 6.203, -12.218], [-2.388, 10.817, -11.918], [-3.902, 12.994, -12.034], [-3.853, 4.343, -11.668], [3.642, 7.83, -11.552], [-1.535, 8.48, -11.59], [-5.691, 9.221, -11.248], [-4.161, 7.174, -11.517], [0.576, 3.79, -11.466], [-2.063, 2.204, -11.382], [-0.298, 10.137, -10.646], [-3.552, 9.225, -10.692], [-0.001, 1.957, -10.293], [0.013, 5.511, -10.212], [-3.847, 13.886, -10.134], [-3.844, 5.707, -9.985], [-5.75, 9.59, -8.852], [-1.965, 9.601, -8.905], [1.85, 9.679, -8.92], [1.908, 5.825, -8.899], [-1.846, 5.712, -8.811], [-5.819, 5.808, -8.789], [-5.755, 11.563, -7.545], [-1.989, 11.532, -7.508], [-1.881, 7.691, -7.505], [1.892, 7.752, -7.528], [-5.753, 7.721, -7.435], [-1.94, 3.813, -7.456], [-0.024, 0.022, -6.142], [0.021, 3.832, -6.146], [0.011, 7.719, -6.12], [-3.892, 3.843, -6.14], [-3.807, 7.713, -6.123], [-3.878, 11.55, -6.122], [0.0, 1.927, -4.769], [0.0, 5.781, -4.769], [0.0, 9.634, -4.769], [-3.854, 5.781, -4.769], [-3.854, 9.634, -4.769], [-3.854, 13.488, -4.769], [-5.781, 5.781, -3.406], [-5.781, 9.634, -3.406], [1.927, 5.781, -3.406], [-1.927, 1.927, -3.406], [-1.927, 5.781, -3.406], [-1.927, 9.634, -3.406], [-5.781, 7.708, -2.044], [1.927, 3.854, -2.044], [1.927, 7.708, -2.044], [-1.927, 3.854, -2.044], [-1.927, 7.708, -2.044], [-1.927, 11.561, -2.044], [-3.854, 3.854, -0.681], [-3.854, 7.708, -0.681], [-3.854, 11.561, -0.681], [0.0, 0.0, -0.681], [0.0, 3.854, -0.681], [0.0, 7.708, -0.681], [-3.854, 5.781, 0.681], [-3.854, 9.634, 0.681], [-3.854, 13.488, 0.681], [0.0, 1.927, 0.681], [0.0, 5.781, 0.681], [0.0, 9.634, 0.681], [1.927, 9.634, 2.044], [-1.927, 5.781, 2.044], [-1.927, 9.634, 2.044], [-5.781, 5.781, 2.044], [-5.781, 9.634, 2.044], [1.927, 5.781, 2.044], [-1.927, 3.854, 3.406], [-1.927, 7.708, 3.406], [-1.927, 11.561, 3.406], [-5.781, 7.708, 3.406], [1.927, 3.854, 3.406], [1.927, 7.708, 3.406], [0.0, 0.0, 4.769], [0.0, 3.854, 4.769], [0.0, 7.708, 4.769], [-3.854, 3.854, 4.769], [-3.854, 7.708, 4.769], [-3.854, 11.561, 4.769], [0.002, 1.924, 6.128], [0.014, 5.781, 6.134], [0.019, 9.635, 6.116], [-3.855, 5.78, 6.13], [-3.855, 9.638, 6.129], [-3.861, 13.484, 6.152], [-1.906, 9.632, 7.454], [-5.783, 9.633, 7.494], [-1.923, 13.478, 7.503], [-1.922, 1.944, 7.494], [-1.919, 5.778, 7.477], [1.92, 5.771, 7.538], [-5.782, 7.703, 8.86], [-1.865, 11.525, 8.857], [1.892, 3.82, 8.886], [-1.931, 7.72, 8.824], [-1.899, 3.871, 8.859], [1.938, 7.744, 8.876], [-3.816, 11.432, 10.129], [-3.854, 7.68, 10.185], [-7.688, 7.778, 10.26], [-0.007, 7.703, 10.167], [-3.803, 3.916, 10.24], [-0.031, 3.811, 10.314], [-3.892, 13.418, 11.444], [0.056, 5.808, 11.671], [-0.059, 1.902, 11.735], [-3.84, 5.735, 11.784], [-4.183, 9.655, 11.699], [0.187, 9.873, 11.941], [-3.279, 7.811, 12.523], [2.013, 5.123, 12.585], [-5.942, 6.19, 12.635], [-3.487, 11.474, 12.716], [-0.514, 7.917, 12.48], [-0.928, 11.686, 13.008], [-1.827, 5.725, 12.998], [-5.971, 10.128, 12.929], [2.014, 9.159, 13.088], [-2.025, 9.615, 13.44], [-4.223, 14.361, 13.708], [-5.264, 8.047, 13.821], [-2.533, 3.634, 13.711], [0.148, 4.768, 13.92], [-4.915, 11.59, 14.628], [-0.136, 2.316, 14.617], [-2.702, 7.091, 14.731], [-1.787, 13.092, 14.788], [0.511, 8.203, 14.67], [-2.658, 10.985, 15.339], [-0.569, 6.324, 15.52], [-3.408, 4.873, 15.495], [2.758, 8.001, 15.43], [-5.765, 9.517, 15.538], [-1.442, 8.75, 15.918], [-3.874, 13.327, 15.995], [-2.392, 2.465, 15.842], [-4.661, 7.141, 16.115], [0.816, 4.121, 16.166], [-3.703, 9.302, 16.696], [1.584, 6.305, 16.695], [-0.668, 10.858, 16.716], [-6.872, 7.796, 16.769], [-1.474, 4.567, 16.8], [-0.872, 7.3, 17.718], [-3.127, 11.894, 17.666], [2.258, 8.885, 17.677], [-3.904, 5.708, 17.76], [-6.178, 10.341, 17.778], [-3.107, 7.869, 18.438], [-5.37, 12.548, 18.396], [0.033, 9.419, 18.438], [-6.141, 6.348, 18.427], [-0.681, 3.277, 18.517], [-4.16, 10.22, 19.009], [1.188, 7.162, 18.985], [-1.144, 11.71, 19.016], [-7.324, 8.663, 19.048], [-1.907, 5.551, 19.032], [-1.977, 9.546, 19.696], [-4.303, 14.221, 19.709], [-2.739, 3.396, 19.735], [-5.079, 8.06, 19.745], [0.363, 5.02, 19.743], [-2.658, 6.939, 20.71], [-4.904, 11.624, 20.697], [0.496, 8.551, 20.738], [-1.851, 13.183, 20.696], [-0.273, 2.423, 20.746], [-0.38, 6.42, 21.434], [-2.646, 11.019, 21.39], [2.76, 7.973, 21.432], [-3.521, 4.772, 21.442], [-5.795, 9.473, 21.452], [-1.594, 8.667, 21.892], [-3.87, 13.36, 21.952], [-2.262, 2.548, 22.037], [-4.626, 7.148, 22.031], [0.829, 4.111, 22.022], [-3.761, 9.328, 22.689], [1.628, 6.274, 22.709], [-0.656, 10.685, 22.811], [-6.827, 7.78, 22.802], [-1.439, 4.693, 22.703], [-0.812, 7.508, 23.729], [-3.18, 12.005, 23.65], [2.334, 8.829, 23.737], [-3.929, 5.624, 23.694], [-6.21, 10.378, 23.764], [-3.172, 7.805, 24.362], [-5.421, 12.52, 24.426], [0.261, 9.516, 24.763], [-6.013, 6.414, 24.528], [-0.782, 3.294, 24.504]]}}, {"contact_face": "(110)", "contact_strains_percent": [5.0, -3.8], "area_angstrom2": 74.3, "formula": "Ga43Ge36Ni40P45", "electron_barrier_eV": 1.36, "hole_barrier_eV": 0.87, "interface_energy_J_per_m2": 1.17, "rough_electron_barriers_at_the_semiconductors_upper_and_lower_faces_from_the_field_in_its_middle_eV": [1.3, 1.43], "k_mesh": [4, 4, 1], "largest_force_eV_per_angstrom": 0.067, "relaxation_settled": true, "thickest_mixed_layer_angstrom": 0.0, "contact_atoms": 76, "contact_atoms_over_3.6_angstrom_from_the_semiconductors": 43, "structure_from_the_learned_potential": {"lattice_angstrom": [[3.854, 7.707, 0.0], [-7.707, 3.854, 0.0], [0.107, 1.581, 37.499]], "species": ["Ni", "Ni", "Ni", "Ni", "Ge", "Ge", "Ge", "Ge", "Ni", "Ni", "Ni", "Ni", "Ge", "Ge", "Ge", "Ge", "Ni", "Ni", "Ni", "Ni", "Ga", "Ga", "Ga", "P", "P", "P", "P", "P", "Ga", "Ga", "Ga", "Ga", "Ga", "P", "P", "P", "P", "P", "Ga", "Ga", "Ga", "Ga", "Ga", "P", "P", "P", "P", "P", "Ga", "Ga", "Ga", "Ga", "Ga", "P", "P", "P", "P", "P", "Ga", "Ga", "Ga", "Ga", "Ga", "P", "P", "P", "P", "P", "Ga", "Ga", "Ga", "Ga", "Ga", "P", "P", "P", "P", "P", "Ga", "Ga", "Ga", "Ga", "Ga", "P", "P", "P", "P", "P", "Ga", "Ga", "Ga", "Ga", "Ga", "P", "P", "P", "P", "P", "Ga", "Ga", "Ga", "Ga", "Ga", "P", "P", "P", "P", "P", "Ni", "Ge", "Ni", "Ni", "Ni", "Ge", "Ge", "Ge", "Ni", "Ni", "Ni", "Ni", "Ge", "Ge", "Ge", "Ge", "Ni", "Ni", "Ni", "Ni", "Ge", "Ge", "Ge", "Ge", "Ni", "Ni", "Ni", "Ni", "Ge", "Ge", "Ge", "Ge", "Ni", "Ni", "Ni", "Ni", "Ge", "Ge", "Ge", "Ge", "Ni", "Ni", "Ni", "Ni", "Ge", "Ge", "Ge", "Ge", "Ni", "Ni", "Ni", "Ni", "Ge", "Ge", "Ge", "Ge"], "cartesian_positions_angstrom": [[2.087, 7.574, -14.957], [-1.726, 9.458, -14.918], [-3.676, 5.673, -14.824], [0.11, 3.664, -14.766], [0.118, 1.305, -14.42], [-1.61, 7.32, -13.847], [-3.786, 10.113, -14.073], [-1.896, 4.554, -13.779], [-3.852, 7.797, -13.566], [-1.874, 2.194, -13.501], [-5.828, 3.85, -13.383], [0.174, 5.949, -13.34], [1.579, 4.11, -12.932], [-0.431, 9.804, -12.864], [1.604, 7.73, -12.602], [-4.681, 5.711, -12.616], [0.602, 2.145, -12.31], [2.834, 5.809, -12.084], [-3.312, 3.867, -11.707], [-0.499, 7.781, -11.582], [-7.366, 3.785, -11.475], [-0.871, 3.865, -11.368], [-2.977, 7.735, -11.312], [-0.137, 5.923, -10.36], [-0.022, 9.648, -10.34], [-3.747, 5.622, -10.29], [0.059, 1.904, -10.143], [-3.837, 9.599, -10.073], [1.786, 5.761, -8.915], [-1.983, 1.867, -8.907], [-5.677, 5.777, -8.869], [-1.816, 9.705, -8.81], [-1.876, 5.781, -8.802], [-5.777, 7.709, -7.525], [1.9, 7.676, -7.514], [-1.927, 3.809, -7.508], [-1.929, 7.733, -7.485], [-5.756, 3.894, -7.453], [-0.005, 7.707, -6.124], [-3.828, 3.855, -6.114], [-3.858, 7.726, -6.136], [-0.015, -0.001, -6.142], [0.001, 3.839, -6.144], [-3.854, 1.927, -4.769], [-3.854, 5.781, -4.769], [-3.854, 9.634, -4.769], [0.0, 1.927, -4.769], [0.0, 5.781, -4.769], [1.927, 5.781, -3.406], [-1.927, 1.927, -3.406], [-1.927, 5.781, -3.406], [-1.927, 9.634, -3.406], [-5.781, 5.781, -3.406], [1.927, 7.708, -2.044], [-1.927, 3.854, -2.044], [-1.927, 7.708, -2.044], [-5.781, 3.854, -2.044], [1.927, 3.854, -2.044], [-3.854, 7.708, -0.681], [0.0, 0.0, -0.681], [0.0, 3.854, -0.681], [0.0, 7.708, -0.681], [-3.854, 3.854, -0.681], [-3.854, 9.634, 0.681], [0.0, 1.927, 0.681], [0.0, 5.781, 0.681], [0.0, 9.634, 0.681], [-3.854, 5.781, 0.681], [-1.927, 5.781, 2.044], [-1.927, 9.634, 2.044], [-5.781, 5.781, 2.044], [1.927, 5.781, 2.044], [-1.927, 1.927, 2.044], [-1.927, 7.708, 3.406], [-5.781, 3.854, 3.406], [1.927, 3.854, 3.406], [1.927, 7.708, 3.406], [-1.927, 3.854, 3.406], [0.0, 3.854, 4.769], [0.0, 7.708, 4.769], [-3.854, 3.854, 4.769], [-3.854, 7.708, 4.769], [-3.854, 11.561, 4.769], [-0.006, 5.775, 6.126], [0.005, 9.636, 6.123], [-3.851, 5.778, 6.132], [-3.85, 9.639, 6.13], [-0.015, 1.926, 6.15], [-1.913, 9.64, 7.48], [1.925, 5.794, 7.478], [-5.779, 5.784, 7.491], [-1.926, 5.755, 7.497], [-1.949, 1.928, 7.521], [-1.885, 7.703, 8.827], [-5.719, 7.733, 8.839], [-5.775, 3.85, 8.851], [1.848, 7.688, 8.887], [-1.928, 3.848, 8.889], [3.824, 7.725, 10.106], [-3.772, 7.732, 10.188], [0.072, 3.899, 10.175], [-3.87, 3.884, 10.279], [-0.061, 7.658, 10.342], [0.198, 1.995, 11.585], [-3.878, 5.856, 11.665], [-0.117, 9.63, 11.661], [-0.293, 5.679, 11.726], [-3.66, 9.509, 11.764], [3.588, 7.663, 12.437], [-1.857, 2.636, 12.696], [-2.134, 5.006, 12.788], [-5.753, 6.092, 12.915], [-1.884, 10.062, 12.915], [1.406, 6.996, 13.172], [-4.975, 8.304, 13.41], [-4.36, 4.214, 13.685], [0.452, 4.954, 13.853], [-3.527, 6.615, 14.131], [-3.679, 1.889, 14.195], [-1.375, 0.971, 14.366], [-1.713, 8.259, 14.507], [0.442, 2.598, 14.696], [-3.312, 11.188, 14.699], [-1.535, 5.631, 14.969], [-1.723, 3.296, 15.288], [0.298, 7.141, 15.356], [-3.668, 8.942, 15.49], [-5.496, 5.131, 15.517], [1.635, 5.237, 15.989], [-4.066, 3.318, 16.137], [1.483, 8.882, 16.402], [-4.253, 6.88, 16.397], [1.086, 3.087, 16.963], [-0.926, 8.883, 16.849], [2.973, 7.048, 16.752], [-2.775, 5.068, 16.959], [-6.711, 4.613, 17.473], [-0.886, 6.581, 17.464], [-1.03, 3.699, 17.691], [-2.983, 9.563, 17.72], [0.84, 5.202, 18.33], [-4.891, 3.321, 18.356], [-1.071, 1.412, 18.362], [-2.948, 7.237, 18.381], [-5.356, 7.269, 18.923], [0.346, 9.192, 18.94], [2.135, 6.969, 19.109], [-3.61, 5.108, 19.26], [-6.023, 5.13, 19.751], [-0.288, 7.062, 19.758], [-4.135, 9.036, 19.786], [-2.225, 3.262, 19.79], [-2.252, 10.501, 20.35], [-0.356, 4.76, 20.384], [-0.405, 1.931, 20.578], [-2.33, 7.727, 20.69], [1.461, 3.439, 21.121], [-0.447, 9.191, 21.25], [3.355, 7.314, 21.166], [-2.355, 5.406, 21.387], [-4.815, 5.49, 21.821], [0.926, 7.34, 21.829], [2.659, 5.196, 22.008], [-3.075, 3.283, 22.076]]}, "structure_relaxed_in_r2scan": {"lattice_angstrom": [[3.854, 7.707, 0.0], [-7.707, 3.854, 0.0], [0.113, 1.699, 37.546]], "species": ["Ni", "Ni", "Ni", "Ni", "Ge", "Ge", "Ge", "Ge", "Ni", "Ni", "Ni", "Ni", "Ge", "Ge", "Ge", "Ge", "Ni", "Ni", "Ni", "Ni", "Ga", "Ga", "Ga", "P", "P", "P", "P", "P", "Ga", "Ga", "Ga", "Ga", "Ga", "P", "P", "P", "P", "P", "Ga", "Ga", "Ga", "Ga", "Ga", "P", "P", "P", "P", "P", "Ga", "Ga", "Ga", "Ga", "Ga", "P", "P", "P", "P", "P", "Ga", "Ga", "Ga", "Ga", "Ga", "P", "P", "P", "P", "P", "Ga", "Ga", "Ga", "Ga", "Ga", "P", "P", "P", "P", "P", "Ga", "Ga", "Ga", "Ga", "Ga", "P", "P", "P", "P", "P", "Ga", "Ga", "Ga", "Ga", "Ga", "P", "P", "P", "P", "P", "Ga", "Ga", "Ga", "Ga", "Ga", "P", "P", "P", "P", "P", "Ni", "Ge", "Ni", "Ni", "Ni", "Ge", "Ge", "Ge", "Ni", "Ni", "Ni", "Ni", "Ge", "Ge", "Ge", "Ge", "Ni", "Ni", "Ni", "Ni", "Ge", "Ge", "Ge", "Ge", "Ni", "Ni", "Ni", "Ni", "Ge", "Ge", "Ge", "Ge", "Ni", "Ni", "Ni", "Ni", "Ge", "Ge", "Ge", "Ge", "Ni", "Ni", "Ni", "Ni", "Ge", "Ge", "Ge", "Ge", "Ni", "Ni", "Ni", "Ni", "Ge", "Ge", "Ge", "Ge"], "cartesian_positions_angstrom": [[2.068, 7.524, -15.02], [-1.726, 9.412, -14.924], [-3.709, 5.575, -14.801], [0.102, 3.632, -14.788], [0.142, 1.269, -14.449], [-1.594, 7.314, -13.803], [-3.784, 10.11, -14.146], [-1.885, 4.534, -13.77], [-3.822, 7.779, -13.62], [-1.853, 2.172, -13.57], [-5.801, 3.833, -13.4], [0.187, 5.927, -13.404], [1.606, 4.109, -12.939], [-0.386, 9.772, -12.863], [1.633, 7.703, -12.644], [-4.703, 5.722, -12.609], [0.574, 2.168, -12.34], [2.905, 5.799, -12.144], [-3.325, 3.856, -11.704], [-0.457, 7.755, -11.591], [-7.371, 3.809, -11.502], [-0.878, 3.898, -11.352], [-2.957, 7.753, -11.347], [-0.139, 5.919, -10.291], [-0.004, 9.648, -10.347], [-3.741, 5.656, -10.308], [0.052, 1.909, -10.16], [-3.844, 9.606, -10.091], [1.796, 5.768, -8.898], [-1.984, 1.862, -8.909], [-5.672, 5.799, -8.886], [-1.812, 9.707, -8.841], [-1.879, 5.788, -8.768], [-5.776, 7.711, -7.512], [1.905, 7.681, -7.503], [-1.939, 3.805, -7.502], [-1.936, 7.751, -7.48], [-5.762, 3.899, -7.473], [-0.007, 7.708, -6.124], [-3.843, 3.852, -6.119], [-3.862, 7.725, -6.13], [-0.007, 0.0, -6.142], [-0.003, 3.839, -6.143], [-3.854, 1.927, -4.769], [-3.854, 5.781, -4.769], [-3.854, 9.634, -4.769], [0.0, 1.927, -4.769], [0.0, 5.781, -4.769], [1.927, 5.781, -3.406], [-1.927, 1.927, -3.406], [-1.927, 5.781, -3.406], [-1.927, 9.634, -3.406], [-5.781, 5.781, -3.406], [1.927, 7.708, -2.044], [-1.927, 3.854, -2.044], [-1.927, 7.708, -2.044], [-5.781, 3.854, -2.044], [1.927, 3.854, -2.044], [-3.854, 7.708, -0.681], [0.0, 0.0, -0.681], [0.0, 3.854, -0.681], [0.0, 7.708, -0.681], [-3.854, 3.854, -0.681], [-3.854, 9.634, 0.681], [0.0, 1.927, 0.681], [0.0, 5.781, 0.681], [0.0, 9.634, 0.681], [-3.854, 5.781, 0.681], [-1.927, 5.781, 2.044], [-1.927, 9.634, 2.044], [-5.781, 5.781, 2.044], [1.927, 5.781, 2.044], [-1.927, 1.927, 2.044], [-1.927, 7.708, 3.406], [-5.781, 3.854, 3.406], [1.927, 3.854, 3.406], [1.927, 7.708, 3.406], [-1.927, 3.854, 3.406], [0.0, 3.854, 4.769], [0.0, 7.708, 4.769], [-3.854, 3.854, 4.769], [-3.854, 7.708, 4.769], [-3.854, 11.561, 4.769], [0.001, 5.771, 6.126], [0.002, 9.635, 6.124], [-3.856, 5.772, 6.127], [-3.848, 9.638, 6.13], [-0.018, 1.922, 6.147], [-1.915, 9.627, 7.482], [1.93, 5.776, 7.479], [-5.784, 5.767, 7.485], [-1.928, 5.735, 7.482], [-1.955, 1.911, 7.517], [-1.898, 7.675, 8.81], [-5.716, 7.705, 8.834], [-5.782, 3.841, 8.859], [1.845, 7.673, 8.883], [-1.928, 3.833, 8.887], [3.813, 7.706, 10.128], [-3.774, 7.707, 10.183], [0.079, 3.846, 10.166], [-3.867, 3.903, 10.282], [-0.085, 7.609, 10.312], [0.221, 1.976, 11.628], [-3.866, 5.854, 11.703], [-0.205, 9.604, 11.593], [-0.304, 5.628, 11.691], [-3.692, 9.459, 11.759], [3.591, 7.62, 12.443], [-1.8, 2.671, 12.684], [-2.13, 5.009, 12.82], [-5.733, 6.075, 12.969], [-1.918, 10.062, 12.903], [1.368, 7.126, 13.193], [-4.996, 8.302, 13.417], [-4.353, 4.136, 13.713], [0.449, 5.059, 13.797], [-3.536, 6.616, 14.151], [-3.599, 1.483, 13.722], [-1.292, 0.984, 14.429], [-1.694, 8.266, 14.548], [0.376, 2.706, 14.762], [-3.295, 11.189, 14.72], [-1.542, 5.629, 15.012], [-2.009, 3.288, 15.041], [0.293, 7.153, 15.43], [-3.658, 8.938, 15.48], [-5.512, 5.155, 15.477], [1.641, 5.233, 15.959], [-4.148, 3.333, 16.205], [1.468, 8.947, 16.406], [-4.216, 6.87, 16.437], [1.133, 3.104, 16.984], [-0.952, 8.885, 16.955], [2.949, 7.056, 16.741], [-2.744, 5.025, 17.01], [-6.681, 4.606, 17.45], [-0.874, 6.568, 17.475], [-0.993, 3.69, 17.706], [-3.022, 9.594, 17.75], [0.879, 5.25, 18.328], [-4.856, 3.349, 18.441], [-1.032, 1.422, 18.384], [-2.886, 7.281, 18.425], [-5.306, 7.286, 18.923], [0.389, 9.198, 18.972], [2.121, 7.012, 19.138], [-3.603, 5.166, 19.306], [-6.053, 5.165, 19.748], [-0.357, 7.107, 19.781], [-4.158, 9.072, 19.823], [-2.24, 3.298, 19.809], [-2.242, 10.526, 20.391], [-0.347, 4.801, 20.384], [-0.391, 2.022, 20.599], [-2.35, 7.82, 20.786], [1.491, 3.523, 21.12], [-0.415, 9.271, 21.282], [3.377, 7.384, 21.137], [-2.33, 5.481, 21.41], [-4.832, 5.544, 21.828], [0.93, 7.398, 21.812], [2.668, 5.272, 22.049], [-3.076, 3.374, 22.111]]}}], "notes_on_the_results": {"notes": ["in cells 1, 2 and 3 the two interfaces together are rich in the semiconductor's anions, as the search could choose among a face's endings and add atoms; a real contact with fewer to draw on could have another barrier", "the search could add or remove atoms at the chemical potentials given, as if from a reservoir, and the interface energy includes what that gained; had the two crystals been their only source, with pure elements left over, the same cells would give 1.56 J/m², or less if those elements reacted in turn"]}, "run_times": ["structure search with the learned potential PET-MAD, 7 runs (124 to 224 atoms): 774 to 1,068 s each on 16 vCPUs (AMD EPYC, Intel Xeon).", "r²SCAN relaxation in our DFT code (213 atoms): 426 s on 60 vCPUs (Intel Xeon).", "r²SCAN single point in our DFT code (213 atoms): 1,712 s on 60 vCPUs (Intel Xeon).", "r²SCAN relaxation in our DFT code, 3 runs (124 to 211 atoms): 166 to 299 s each on 16 vCPUs (AMD EPYC).", "r²SCAN single point in our DFT code, 2 runs (124 to 164 atoms): 272 to 296 s each on 16 vCPUs (AMD EPYC).", "r²SCAN single point in our DFT code (211 atoms): 288 s on 60 vCPUs (Intel Xeon)."]}